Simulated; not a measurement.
{"material": "amorphous SiO₂/largely crystalline HfO₂ with an oxide layer of 50% Nb and 50% Tb", "family": "dipole layers between amorphous silica and largely crystalline hafnia", "design": {"dopant": "Nb", "codopant": "Tb", "share": 50}, "added_cations_1e14_per_cm2": {"Nb": 3.63, "Tb": 3.63}, "method": "Learned potentials made this structure. NEP89 quenched the two films, and PET-MAD relaxed them, and then, with every mass set to 25 u, melted the middle of the stack at 5000 K, held it at 3200 K for 4.5 ps, cooled it to 1400 K in 9 ps and then to 100 K, and relaxed it. r²SCAN in our DFT code at 500 eV (PAW, Γ point, dipole correction) then relaxed it for up to 12 steps, towards 0.12 eV/Å. Atoms tagged 0 stayed where the potentials put them, and those tagged 2 moved as one body. The undoped stacks' and crystalline oxides' values were calculated beforehand in our DFT code, with the same PAW files. A threshold shift is the vacuum step of a blank, which is the same stack with a layer of HfO₂, less this stack's. The learned potential is poor for open 4f shells, so it melted Y in place of Tb, and only the DFT relaxation tells the two apart. There Tb is trivalent, with its 4f electrons held in the core, so their levels are left out of the gap.", "check_against_measurements": "This method missed its check: for six elements, differences between mean shifts were 0.32 V off, where 0.25 was allowed and predicting no change gives 0.44. That supports a large change's direction, and not its size. The other quantities are unchecked. No measured shift was compared for Nb. No measured shift was compared for Tb.", "limits": "There is no silicon channel, gate metal or fixed charge, and the layer was put at the interface by hand. The potentials have no explicit long-range electrostatics. PET-MAD's energies favour large dipoles more than r²SCAN's do, so it probably exaggerates differences between layers. The slab's free faces can set its gap. The melt's height is fixed by an assumed volume for each oxide, which the added thickness mostly repeats.", "note": "This is one small glass. Its step scatters from glass to glass by 0.6 to 1.2 V, depending on the layer, so only the mean of many is a prediction. A state's shares are as our DFT code divides it among the atoms, and another division would give other shares.", "caution": "Some of these results are doubtful; see the notes after them.", "zero_of_the_shifts": "The blank only adds HfO₂ to HfO₂, which should shift nothing, yet its vacuum step lies 0.26 ± 0.05 V from that of the stack with no layer, for an unknown cause. So the zero of these shifts is unsure by about that much, and those from the blank were mostly more negative than the measured ones. This layer's mean shift is negative from the blank and positive from the stack with no layer, so the calculation doesn't show which way it moves a threshold.", "threshold_shift_of_all_cells_V": {"mean": -0.138, "standard_error": 0.072, "cells": 128, "mean_from_the_stack_with_no_layer": 0.127}, "r2SCAN": {"vacuum_step_hafnia_less_silica_eV": -2.092, "slab_gap_eV": 3.551, "highest_filled_state_shares": {"O": 0.95, "Si": 0.03, "Hf": 0.0, "Tb": 0.01, "Nb": 0.0}, "lowest_empty_state_shares": {"O": 0.32, "Si": 0.0, "Hf": 0.05, "Tb": 0.01, "Nb": 0.62}, "threshold_shift_V": 0.547, "largest_force_left_eV_per_angstrom": 0.108, "dopants": {"Nb": {"effective_coordination_number": 4.5, "oxygen_bond_angstrom": 1.917, "share_of_its_oxygens_on_Si": 0.33, "share_of_its_oxygens_on_Hf": 0.39}, "Tb": {"effective_coordination_number": 5.68, "oxygen_bond_angstrom": 2.319, "share_of_its_oxygens_on_Si": 0.57, "share_of_its_oxygens_on_Hf": 0.35}}, "Si_O_Si_bridges": 40, "oxygens_on_one_Si": 16, "O_O_bonds": 0}, "structure_from_the_learned_potentials": {"cell_angstrom": [10.5, 10.5, 30.0], "elements": "O Si Si Si O O O Si O O O O O O O Si O O Si Si O O Si O O Si O O Si O Si O Si O Si O O O Si O O O O O Si Si O O O Si O O O O Si O O Si O O O O O Si O Si O Si Si Si O O O O O Hf O Hf O O Hf Hf Hf Hf Hf O O O Hf O O O O Hf O Hf O O O O O O O O O O O O O Hf O Hf Hf O Hf Hf O O O O Hf Hf O O O Hf O O Hf O Hf Hf Hf O O O Hf O O O O Hf O O O Tb O Tb O Nb O O O O O O Tb Tb Nb O Nb O O O Nb O O O", "tags": "111010100110101011000100100011101000011111101111011010101000010100111010111121111111212121222221221212221222122122211111211122211122221122122121111111111111111111111111", "positions_angstrom": [[0.794, 9.994, 14.929], [6.679, 9.441, 10.734], [1.404, 9.927, 11.036], [6.634, 8.382, 7.7], [4.753, 0.295, 13.409], [3.826, 2.789, 9.015], [8.018, 10.304, 11.114], [9.465, 2.589, 8.467], [0.504, 2.255, 8.004], [5.774, 8.917, 18.107], [1.254, 8.586, 10.169], [0.215, 10.23, 7.961], [7.129, 6.274, 13.727], [9.564, 5.928, 6.28], [5.285, 10.25, 10.888], [0.152, 10.073, 6.326], [9.062, 1.818, 12.453], [7.824, 4.016, 11.288], [8.408, 1.641, 6.031], [4.251, 2.934, 7.475], [5.741, 6.997, 7.702], [2.776, 9.833, 11.874], [5.97, 5.375, 7.622], [7.142, 5.053, 6.559], [5.94, 5.907, 11.425], [5.689, 0.572, 6.293], [8.088, 7.968, 7.156], [10.138, 7.206, 8.591], [9.136, 3.062, 11.39], [10.485, 3.881, 11.609], [6.41, 4.558, 10.68], [8.391, 1.663, 7.666], [3.77, 3.043, 10.631], [6.766, 9.087, 9.142], [2.854, 0.858, 6.338], [1.548, 0.157, 5.666], [4.211, 0.313, 5.623], [1.289, 0.786, 10.168], [0.235, 7.28, 10.103], [3.715, 6.131, 15.636], [5.266, 3.494, 11.036], [5.128, 10.204, 20.304], [2.619, 4.06, 11.164], [4.683, 4.481, 7.176], [9.065, 0.204, 12.267], [6.147, 6.956, 12.629], [6.692, 8.265, 11.856], [9.246, 2.255, 9.998], [3.076, 2.492, 6.413], [3.758, 7.454, 14.674], [1.104, 5.917, 10.28], [6.43, 4.784, 9.058], [9.776, 7.446, 11.384], [9.149, 4.119, 8.071], [7.011, 8.525, 17.114], [2.651, 0.53, 7.949], [0.102, 10.068, 12.05], [9.586, 7.378, 7.057], [9.504, 0.503, 5.632], [8.792, 3.213, 5.632], [6.974, 1.133, 5.442], [3.562, 1.673, 11.434], [6.045, 9.573, 6.787], [4.152, 0.262, 11.944], [5.433, 1.809, 7.329], [8.686, 4.574, 6.577], [1.368, 7.481, 16.7], [6.468, 3.282, 17.201], [1.257, 4.901, 11.54], [1.196, 0.878, 8.582], [4.776, 7.368, 13.429], [10.424, 8.464, 6.16], [8.505, 2.489, 20.927], [1.154, 2.281, 16.994], [1.163, 5.108, 20.206], [9.984, 8.884, 20.404], [10.115, 1.221, 22.743], [2.928, 3.936, 20.346], [4.815, 7.756, 20.969], [10.138, 2.697, 18.859], [4.706, 1.381, 19.241], [10.155, 3.84, 20.524], [1.396, 1.326, 18.841], [8.408, 6.492, 18.89], [6.615, 5.0, 24.131], [9.892, 1.856, 15.301], [4.866, 8.952, 24.496], [4.791, 2.852, 20.802], [4.866, 7.584, 23.025], [1.843, 3.208, 14.526], [3.11, 3.749, 22.545], [6.614, 6.467, 22.737], [10.118, 3.749, 22.548], [10.114, 4.998, 24.134], [3.113, 1.22, 22.74], [8.598, 1.145, 19.083], [4.862, 3.702, 24.496], [1.367, 8.948, 24.497], [7.046, 9.551, 15.864], [10.114, 6.468, 22.741], [3.101, 7.822, 18.675], [1.367, 3.702, 24.508], [1.364, 0.891, 24.558], [8.364, 0.895, 24.557], [2.907, 0.278, 19.646], [8.361, 6.146, 24.555], [6.622, 3.747, 22.548], [4.866, 0.893, 24.55], [6.682, 1.773, 19.514], [4.865, 2.334, 23.024], [6.622, 8.997, 22.542], [9.841, 3.58, 16.841], [1.364, 7.583, 23.023], [1.364, 6.145, 24.555], [8.365, 7.585, 23.023], [1.567, 6.415, 18.521], [8.012, 2.759, 17.513], [8.1, 10.062, 20.197], [6.55, 4.335, 15.98], [1.408, 8.215, 20.895], [10.115, 10.245, 24.128], [3.284, 8.926, 20.365], [1.36, 2.56, 20.858], [8.441, 4.88, 20.184], [3.116, 6.469, 22.741], [6.617, 10.248, 24.127], [10.117, 8.998, 22.541], [1.468, 10.145, 17.606], [6.797, 3.585, 20.373], [8.376, 7.67, 20.892], [1.364, 2.336, 23.032], [8.367, 2.338, 23.03], [3.114, 10.245, 24.127], [8.37, 3.703, 24.507], [9.314, 4.389, 15.064], [10.32, 7.251, 19.152], [3.114, 4.997, 24.132], [6.618, 1.219, 22.738], [10.442, 0.249, 19.759], [4.866, 6.145, 24.558], [8.368, 8.952, 24.498], [6.531, 8.701, 20.207], [3.114, 8.997, 22.54], [9.421, 6.994, 14.96], [3.363, 5.325, 19.0], [1.586, 5.506, 15.11], [3.976, 8.756, 15.694], [0.007, 7.966, 13.34], [6.031, 4.183, 18.55], [1.41, 1.63, 15.271], [1.212, 5.718, 12.941], [2.181, 7.724, 14.261], [6.76, 7.01, 16.521], [5.406, 1.956, 17.24], [8.79, 9.986, 13.711], [2.974, 0.69, 15.712], [4.898, 6.454, 17.867], [5.17, 0.345, 15.438], [8.5, 0.497, 15.422], [3.062, 2.618, 18.871], [8.039, 5.761, 15.345], [6.486, 6.743, 19.352], [8.765, 5.339, 17.324], [8.278, 8.384, 18.104], [1.975, 9.172, 16.147], [8.887, 0.328, 17.277], [7.1, 1.515, 15.071], [0.908, 4.93, 17.204]]}, "structure_after_r2SCAN": {"cell_angstrom": [10.5, 10.5, 30.0], "elements": "O Si Si Si O O O Si O O O O O O O Si O O Si Si O O Si O O Si O O Si O Si O Si O Si O O O Si O O O O O Si Si O O O Si O O O O Si O O Si O O O O O Si O Si O Si Si Si O O O O O Hf O Hf O O Hf Hf Hf Hf Hf O O O Hf O O O O Hf O Hf O O O O O O O O O O O O O Hf O Hf Hf O Hf Hf O O O O Hf Hf O O O Hf O O Hf O Hf Hf Hf O O O Hf O O O O Hf O O O Tb O Tb O Nb O O O O O O Tb Tb Nb O Nb O O O Nb O O O", "tags": "111010100110101011000100100011101000011111101111011010101000010100111010111121111111212121222221221212221222122122211111211122211122221122122121111111111111111111111111", "positions_angstrom": [[0.877, 9.924, 14.816], [6.696, 9.452, 10.714], [1.434, 9.915, 11.002], [6.634, 8.382, 7.7], [4.782, 0.274, 13.36], [3.826, 2.789, 9.015], [8.033, 10.32, 11.073], [9.465, 2.589, 8.467], [0.504, 2.255, 8.004], [5.844, 8.851, 17.958], [1.297, 8.563, 10.152], [0.215, 10.23, 7.961], [7.202, 6.236, 13.626], [9.564, 5.928, 6.28], [5.298, 10.252, 10.852], [0.152, 10.073, 6.326], [9.084, 1.795, 12.436], [7.829, 4.001, 11.284], [8.408, 1.641, 6.031], [4.251, 2.934, 7.475], [5.741, 6.997, 7.702], [2.797, 9.829, 11.852], [5.97, 5.375, 7.622], [7.142, 5.053, 6.559], [5.964, 5.922, 11.36], [5.689, 0.572, 6.293], [8.088, 7.968, 7.156], [10.138, 7.206, 8.591], [9.142, 3.05, 11.382], [10.494, 3.866, 11.596], [6.421, 4.546, 10.664], [8.391, 1.663, 7.666], [3.78, 3.044, 10.624], [6.766, 9.087, 9.142], [2.854, 0.858, 6.338], [1.548, 0.157, 5.666], [4.211, 0.313, 5.623], [1.314, 0.786, 10.162], [0.256, 7.273, 10.076], [3.79, 6.073, 15.552], [5.27, 3.499, 11.043], [5.208, 10.128, 20.157], [2.624, 4.055, 11.154], [4.683, 4.481, 7.176], [9.1, 0.185, 12.213], [6.205, 6.949, 12.564], [6.738, 8.284, 11.839], [9.254, 2.245, 9.994], [3.076, 2.492, 6.413], [3.833, 7.407, 14.609], [1.108, 5.899, 10.237], [6.43, 4.784, 9.058], [9.794, 7.447, 11.347], [9.149, 4.119, 8.071], [7.092, 8.458, 16.978], [2.651, 0.53, 7.949], [0.126, 10.057, 11.996], [9.586, 7.378, 7.057], [9.504, 0.503, 5.632], [8.792, 3.213, 5.632], [6.974, 1.133, 5.442], [3.572, 1.674, 11.426], [6.045, 9.573, 6.787], [4.168, 0.258, 11.904], [5.433, 1.809, 7.329], [8.686, 4.574, 6.577], [1.435, 7.412, 16.596], [6.538, 3.225, 17.086], [1.258, 4.891, 11.495], [1.196, 0.878, 8.582], [4.843, 7.34, 13.369], [10.424, 8.464, 6.16], [8.592, 2.42, 20.801], [1.227, 2.231, 16.874], [1.233, 5.033, 20.082], [10.075, 8.815, 20.273], [10.205, 1.153, 22.609], [3.005, 3.86, 20.21], [4.898, 7.686, 20.836], [10.214, 2.616, 18.734], [4.782, 1.323, 19.126], [10.24, 3.758, 20.394], [1.468, 1.251, 18.712], [8.495, 6.423, 18.764], [6.705, 4.932, 23.997], [9.99, 1.778, 15.184], [4.956, 8.884, 24.362], [4.869, 2.787, 20.679], [4.956, 7.516, 22.891], [1.934, 3.185, 14.438], [3.201, 3.682, 22.412], [6.705, 6.4, 22.603], [10.208, 3.681, 22.414], [10.204, 4.93, 24.0], [3.203, 1.152, 22.606], [8.674, 1.068, 18.97], [4.952, 3.635, 24.362], [1.458, 8.881, 24.363], [7.138, 9.495, 15.744], [10.204, 6.4, 22.607], [3.184, 7.772, 18.542], [1.457, 3.634, 24.374], [1.454, 0.823, 24.424], [8.455, 0.827, 24.423], [2.985, 0.219, 19.528], [8.451, 6.079, 24.421], [6.712, 3.679, 22.414], [4.956, 0.825, 24.416], [6.758, 1.702, 19.405], [4.955, 2.266, 22.89], [6.712, 8.929, 22.408], [9.907, 3.515, 16.732], [1.454, 7.515, 22.889], [1.454, 6.077, 24.421], [8.456, 7.518, 22.889], [1.645, 6.353, 18.418], [8.078, 2.697, 17.406], [8.184, 9.982, 20.072], [6.615, 4.269, 15.862], [1.501, 8.123, 20.764], [10.205, 10.178, 23.994], [3.372, 8.864, 20.231], [1.443, 2.491, 20.733], [8.534, 4.805, 20.045], [3.207, 6.401, 22.607], [6.707, 10.181, 23.993], [10.207, 8.93, 22.407], [1.504, 10.064, 17.512], [6.886, 3.521, 20.239], [8.468, 7.598, 20.761], [1.454, 2.268, 22.898], [8.457, 2.27, 22.896], [3.204, 10.177, 23.993], [8.46, 3.635, 24.373], [9.391, 4.318, 14.953], [10.397, 7.192, 19.019], [3.204, 4.93, 23.998], [6.708, 1.152, 22.604], [10.52, 0.188, 19.663], [4.957, 6.077, 24.424], [8.458, 8.884, 24.364], [6.619, 8.629, 20.068], [3.204, 8.929, 22.406], [9.48, 6.928, 14.909], [3.436, 5.265, 18.89], [1.652, 5.451, 15.026], [4.047, 8.697, 15.631], [0.073, 7.934, 13.294], [6.101, 4.118, 18.436], [1.491, 1.594, 15.146], [1.207, 5.736, 12.878], [2.266, 7.682, 14.194], [6.835, 6.951, 16.377], [5.474, 1.912, 17.133], [8.841, 9.934, 13.643], [3.02, 0.617, 15.65], [4.96, 6.409, 17.732], [5.236, 0.291, 15.38], [8.561, 0.466, 15.323], [3.136, 2.553, 18.733], [8.104, 5.691, 15.229], [6.578, 6.684, 19.22], [8.822, 5.257, 17.209], [8.347, 8.317, 17.981], [2.039, 9.113, 16.047], [8.97, 0.263, 17.174], [7.159, 1.478, 14.978], [0.96, 4.87, 17.126]]}, "notes_on_the_results": {"known_limit": "Where our DFT code holds a lanthanide's 4f shell in the core, it uses pslibrary's PAW files with an added f projector. That projector was set by agreement with VASP, so a repeat in VASP isn't wholly independent. "}, "run_times": ["melt and quench of 2 cells with the learned potential PET-MAD, 64 runs (168 atoms): 2,110 to 5,756 s each on 4 vCPUs (AMD EPYC, Intel Xeon).", "r²SCAN relaxation in our DFT code, 128 runs (168 atoms): 141 to 1,227 s each on 16 vCPUs (AMD EPYC, Intel Xeon).", "HSE06 single point in our DFT code, 4 runs (168 atoms): 643 to 1,823 s each on 16 vCPUs (AMD EPYC, Intel Xeon)."]}